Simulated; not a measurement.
{"material": "amorphous SiO₂/largely crystalline HfO₂ with an oxide layer of 50% La and 50% Pr", "family": "dipole layers between amorphous silica and largely crystalline hafnia", "design": {"dopant": "Pr", "codopant": "La", "share": 50}, "added_cations_1e14_per_cm2": {"La": 3.63, "Pr": 3.63}, "method": "Learned potentials made this structure. NEP89 quenched the two films, and PET-MAD relaxed them, and then, with every mass set to 25 u, melted the middle of the stack at 5000 K, held it at 3200 K for 4.5 ps, cooled it to 1400 K in 9 ps and then to 100 K, and relaxed it. r²SCAN in our DFT code at 500 eV (PAW, Γ point, dipole correction) then relaxed it for up to 12 steps, towards 0.12 eV/Å. Atoms tagged 0 stayed where the potentials put them, and those tagged 2 moved as one body. The undoped stacks' and crystalline oxides' values were calculated beforehand in our DFT code, with the same PAW files. A threshold shift is the vacuum step of a blank, which is the same stack with a layer of HfO₂, less this stack's. The learned potential is poor for open 4f shells, so it melted La in place of Pr, and only the DFT relaxation tells the two apart. There Pr is trivalent, with its 4f electrons held in the core, so their levels are left out of the gap.", "check_against_measurements": "This method missed its check: for six elements, differences between mean shifts were 0.32 V off, where 0.25 was allowed and predicting no change gives 0.44. That supports a large change's direction, and not its size. The other quantities are unchecked. No measured shift was compared for Pr.", "limits": "There is no silicon channel, gate metal or fixed charge, and the layer was put at the interface by hand. The potentials have no explicit long-range electrostatics. PET-MAD's energies favour large dipoles more than r²SCAN's do, so it probably exaggerates differences between layers. The slab's free faces can set its gap. The melt's height is fixed by an assumed volume for each oxide, which the added thickness mostly repeats.", "note": "This is one small glass. Its step scatters from glass to glass by 0.6 to 1.2 V, depending on the layer, so only the mean of many is a prediction. A state's shares are as our DFT code divides it among the atoms, and another division would give other shares.", "caution": "Some of these results are doubtful; see the notes after them.", "zero_of_the_shifts": "The blank only adds HfO₂ to HfO₂, which should shift nothing, yet its vacuum step lies 0.26 ± 0.05 V from that of the stack with no layer, for an unknown cause. So the zero of these shifts is unsure by about that much, and those from the blank were mostly more negative than the measured ones.", "threshold_shift_of_all_cells_V": {"mean": -0.665, "standard_error": 0.074, "cells": 126, "mean_from_the_stack_with_no_layer": -0.4}, "r2SCAN": {"vacuum_step_hafnia_less_silica_eV": 1.299, "slab_gap_eV": 2.513, "highest_filled_state_shares": {"O": 0.93, "Si": 0.0, "Hf": 0.05, "La": 0.01, "Pr": 0.0}, "lowest_empty_state_shares": {"O": 0.53, "Si": 0.14, "Hf": 0.0, "La": 0.0, "Pr": 0.33}, "threshold_shift_V": -3.204, "largest_force_left_eV_per_angstrom": 0.076, "dopants": {"La": {"effective_coordination_number": 5.49, "oxygen_bond_angstrom": 2.44, "share_of_its_oxygens_on_Si": 0.13, "share_of_its_oxygens_on_Hf": 0.87}, "Pr": {"effective_coordination_number": 5.05, "oxygen_bond_angstrom": 2.382, "share_of_its_oxygens_on_Si": 0.38, "share_of_its_oxygens_on_Hf": 0.57}}, "Si_O_Si_bridges": 44, "oxygens_on_one_Si": 8, "O_O_bonds": 0}, "structure_from_the_learned_potentials": {"cell_angstrom": [10.5, 10.5, 30.0], "elements": "O O O O O Si O Si O O O O Si O Si O Si O Si O O O O Si O Si Si Si O Si O O O Si O Si Si O Si Si O O Si O O Si O Si O O O O O O O Si Si O O O O Si O O O O O O Si O O Si O Hf O O O O Hf Hf O O Hf O O Hf O O Hf O Hf O O O O O Hf O Hf O O O O O O O Hf O O O Hf Hf Hf O O Hf O Hf Hf O O O Hf Hf Hf O O O O O O Hf Hf Hf O O Hf O O O O O O Hf La Pr O Pr La O O O O Pr O O O La La O O Pr O O", "tags": "00010111010101100110000000010110111000000010110111001100010111111011110112222121121122112121222212112222122121122112121222111122211211121111121211111111111111111111", "positions_angstrom": [[1.98, 3.914, 8.138], [7.871, 2.614, 8.256], [5.545, 5.747, 6.76], [4.413, 7.452, 9.809], [4.013, 0.08, 6.18], [2.859, 0.501, 14.2], [3.164, 4.79, 10.487], [2.015, 5.487, 11.34], [9.98, 6.447, 5.378], [9.638, 3.715, 12.414], [4.756, 4.007, 8.528], [4.268, 2.437, 10.694], [0.583, 4.335, 8.868], [6.366, 8.975, 10.718], [3.472, 8.07, 10.974], [0.914, 9.46, 9.118], [7.845, 2.907, 6.641], [2.114, 7.173, 11.074], [2.088, 0.001, 9.724], [8.814, 4.104, 6.12], [8.344, 1.584, 5.806], [6.611, 7.559, 8.437], [1.002, 4.284, 5.724], [5.262, 9.753, 6.796], [1.362, 9.98, 6.604], [8.335, 0.04, 6.328], [10.143, 5.045, 6.219], [0.648, 0.064, 12.211], [5.351, 8.254, 6.173], [9.003, 2.202, 12.471], [4.014, 9.936, 14.468], [2.798, 0.661, 8.432], [9.262, 6.415, 12.005], [5.679, 9.407, 12.208], [5.345, 0.473, 12.002], [9.176, 7.733, 6.017], [5.084, 4.227, 6.958], [10.095, 8.07, 7.314], [2.203, 3.553, 6.55], [0.196, 9.522, 7.669], [6.27, 3.27, 6.39], [4.989, 9.603, 8.383], [4.617, 1.895, 12.211], [9.394, 0.018, 7.583], [10.174, 1.164, 12.814], [4.48, 3.947, 10.114], [2.123, 1.965, 6.245], [5.788, 4.63, 12.574], [1.693, 10.185, 13.372], [5.68, 4.648, 10.922], [6.756, 10.362, 6.667], [8.835, 9.25, 5.399], [4.365, 8.366, 12.279], [6.586, 9.174, 13.492], [10.26, 2.956, 9.04], [2.582, 0.539, 6.832], [6.294, 7.138, 6.89], [3.101, 9.549, 10.476], [7.734, 7.048, 6.209], [8.488, 1.971, 10.876], [8.464, 4.506, 10.246], [8.688, 4.908, 11.873], [6.121, 1.027, 15.595], [1.866, 5.295, 12.87], [1.319, 0.809, 10.87], [10.331, 5.324, 7.821], [5.438, 3.072, 12.971], [0.736, 5.229, 10.24], [8.708, 2.983, 9.625], [7.932, 2.013, 13.613], [3.7, 4.014, 6.142], [5.622, 8.453, 9.372], [10.337, 1.021, 19.355], [1.815, 7.306, 23.094], [5.313, 0.623, 24.622], [0.065, 0.937, 22.795], [5.312, 3.43, 24.56], [9.646, 2.968, 15.944], [8.816, 2.056, 23.089], [3.404, 3.276, 20.389], [6.951, 7.449, 18.632], [1.813, 0.624, 24.617], [3.697, 6.43, 20.423], [8.496, 0.961, 17.262], [5.317, 8.683, 24.568], [5.316, 7.307, 23.098], [4.52, 7.912, 16.169], [3.379, 9.814, 19.615], [3.566, 9.972, 24.193], [1.832, 7.396, 20.951], [0.067, 9.974, 24.191], [2.103, 4.861, 20.379], [3.565, 0.938, 22.802], [8.816, 5.871, 24.619], [5.31, 5.87, 24.621], [7.069, 8.715, 22.616], [0.179, 8.05, 16.957], [0.065, 6.19, 22.799], [6.765, 3.478, 20.189], [5.365, 7.363, 21.011], [1.814, 5.87, 24.615], [3.565, 6.19, 22.799], [1.811, 3.43, 24.554], [7.064, 6.191, 22.806], [1.967, 7.686, 16.308], [3.558, 3.46, 22.604], [0.062, 4.719, 24.184], [1.313, 9.472, 18.061], [0.065, 8.71, 22.613], [8.907, 7.149, 21.035], [0.084, 2.863, 20.19], [3.561, 4.72, 24.185], [5.314, 2.056, 23.092], [8.544, 2.234, 20.713], [1.817, 2.021, 20.958], [7.066, 9.973, 24.197], [5.101, 2.112, 20.955], [1.814, 2.055, 23.086], [5.675, 9.543, 15.56], [1.818, 8.681, 24.563], [8.814, 3.432, 24.558], [0.06, 3.461, 22.601], [7.805, 2.176, 15.629], [3.263, 8.727, 17.656], [8.245, 0.682, 19.212], [8.951, 9.394, 19.734], [7.063, 3.464, 22.606], [7.065, 0.941, 22.808], [8.817, 8.682, 24.571], [0.018, 6.775, 18.59], [9.978, 9.436, 15.719], [7.063, 4.721, 24.19], [7.285, 8.256, 20.3], [4.869, 0.605, 19.295], [3.769, 7.066, 18.6], [8.82, 0.624, 24.619], [0.114, 6.235, 20.444], [4.867, 4.695, 20.227], [9.628, 4.604, 20.128], [6.507, 10.126, 19.923], [9.628, 6.632, 15.945], [3.574, 8.714, 22.612], [0.506, 3.272, 18.316], [8.816, 7.31, 23.099], [0.398, 1.265, 16.911], [4.516, 2.716, 16.372], [6.804, 3.748, 16.172], [3.185, 6.348, 14.706], [5.989, 6.215, 17.114], [10.353, 9.207, 11.786], [7.304, 4.642, 18.773], [4.741, 10.204, 17.423], [6.538, 1.993, 18.864], [9.347, 4.757, 17.475], [3.32, 1.669, 13.135], [4.053, 4.882, 16.174], [3.712, 2.275, 18.668], [8.713, 8.11, 14.347], [1.104, 9.84, 20.384], [7.112, 8.17, 15.855], [2.443, 1.265, 15.562], [10.09, 7.567, 10.36], [7.368, 4.916, 12.79], [4.905, 5.679, 13.34]]}, "structure_after_r2SCAN": {"cell_angstrom": [10.5, 10.5, 30.0], "elements": "O O O O O Si O Si O O O O Si O Si O Si O Si O O O O Si O Si Si Si O Si O O O Si O Si Si O Si Si O O Si O O Si O Si O O O O O O O Si Si O O O O Si O O O O O O Si O O Si O Hf O O O O Hf Hf O O Hf O O Hf O O Hf O Hf O O O O O Hf O Hf O O O O O O O Hf O O O Hf Hf Hf O O Hf O Hf Hf O O O Hf Hf Hf O O O O O O Hf Hf Hf O O Hf O O O O O O Hf La Pr O Pr La O O O O Pr O O O La La O O Pr O O", "tags": "00010111010101100110000000010110111000000010110111001100010111111011110112222121121122112121222212112222122121122112121222111122211211121111121211111111111111111111", "positions_angstrom": [[1.98, 3.914, 8.138], [7.871, 2.614, 8.256], [5.545, 5.747, 6.76], [4.349, 7.426, 9.693], [4.013, 0.08, 6.18], [2.909, 0.325, 14.065], [3.115, 4.66, 10.48], [1.992, 5.396, 11.328], [9.98, 6.447, 5.378], [9.505, 3.622, 12.427], [4.756, 4.007, 8.528], [4.343, 2.354, 10.624], [0.583, 4.335, 8.868], [6.371, 8.897, 10.68], [3.462, 7.996, 10.931], [0.914, 9.46, 9.118], [7.845, 2.907, 6.641], [2.12, 7.078, 11.069], [2.097, -0.013, 9.729], [8.814, 4.104, 6.12], [8.344, 1.584, 5.806], [6.611, 7.559, 8.437], [1.002, 4.284, 5.724], [5.262, 9.753, 6.796], [1.362, 9.98, 6.604], [8.335, 0.04, 6.328], [10.143, 5.045, 6.219], [0.629, 0.03, 12.164], [5.351, 8.254, 6.173], [8.958, 2.074, 12.419], [4.055, 9.731, 14.197], [2.798, 0.661, 8.432], [9.241, 6.319, 11.931], [5.689, 9.297, 12.186], [5.414, 0.373, 11.936], [9.176, 7.733, 6.017], [5.084, 4.227, 6.958], [10.095, 8.07, 7.314], [2.203, 3.553, 6.55], [0.196, 9.522, 7.669], [6.27, 3.27, 6.39], [4.989, 9.603, 8.383], [4.67, 1.784, 12.144], [9.394, 0.018, 7.583], [10.215, 1.158, 12.796], [4.483, 3.893, 10.115], [2.123, 1.965, 6.245], [5.734, 4.564, 12.595], [1.679, 10.073, 13.279], [5.619, 4.665, 10.942], [6.756, 10.362, 6.667], [8.835, 9.25, 5.399], [4.412, 8.225, 12.178], [6.62, 8.955, 13.417], [10.26, 2.956, 9.04], [2.582, 0.539, 6.832], [6.294, 7.138, 6.89], [3.066, 9.485, 10.471], [7.734, 7.048, 6.209], [8.533, 1.847, 10.801], [8.39, 4.421, 10.242], [8.614, 4.834, 11.853], [6.104, 0.507, 15.538], [1.729, 5.122, 12.822], [1.323, 0.812, 10.845], [10.331, 5.324, 7.821], [5.474, 2.974, 12.888], [0.715, 5.214, 10.224], [8.712, 2.928, 9.622], [7.806, 1.722, 13.424], [3.7, 4.014, 6.142], [5.596, 8.424, 9.358], [10.198, 0.389, 19.165], [1.679, 6.603, 22.894], [5.176, -0.08, 24.422], [-0.072, 0.234, 22.595], [5.175, 2.727, 24.36], [9.612, 2.419, 15.732], [8.679, 1.353, 22.889], [3.236, 2.612, 20.247], [6.902, 6.79, 18.439], [1.676, -0.079, 24.417], [3.575, 5.771, 20.21], [8.448, 0.443, 17.07], [5.18, 7.98, 24.368], [5.18, 6.604, 22.898], [4.24, 7.432, 15.899], [3.242, 9.086, 19.458], [3.429, 9.269, 23.993], [1.706, 6.708, 20.745], [-0.07, 9.271, 23.991], [1.915, 4.163, 20.208], [3.428, 0.235, 22.602], [8.679, 5.168, 24.419], [5.174, 5.167, 24.421], [6.932, 8.012, 22.416], [-0.039, 7.458, 16.889], [-0.072, 5.487, 22.6], [6.605, 2.805, 19.996], [5.242, 6.678, 20.797], [1.677, 5.167, 24.415], [3.428, 5.488, 22.599], [1.675, 2.728, 24.354], [6.928, 5.488, 22.606], [1.733, 6.977, 16.272], [3.422, 2.757, 22.404], [-0.074, 4.016, 23.984], [1.17, 8.889, 17.88], [-0.072, 8.008, 22.413], [8.784, 6.498, 20.837], [-0.056, 2.214, 20.012], [3.424, 4.017, 23.986], [5.177, 1.353, 22.892], [8.365, 1.563, 20.476], [1.667, 1.322, 20.776], [6.93, 9.27, 23.998], [4.967, 1.414, 20.77], [1.677, 1.352, 22.886], [5.497, 9.055, 15.44], [1.682, 7.978, 24.363], [8.677, 2.729, 24.358], [-0.077, 2.758, 22.401], [7.764, 1.683, 15.461], [3.094, 8.1, 17.519], [8.115, 0.043, 18.974], [8.85, 8.737, 19.447], [6.926, 2.762, 22.406], [6.928, 0.238, 22.608], [8.68, 7.98, 24.371], [-0.133, 6.11, 18.443], [9.863, 8.832, 15.572], [6.926, 4.018, 23.99], [7.179, 7.597, 20.107], [4.706, -0.093, 19.215], [3.684, 6.424, 18.392], [8.683, -0.079, 24.419], [-0.012, 5.536, 20.28], [4.7, 4.008, 20.04], [9.452, 3.937, 19.947], [6.406, 9.471, 19.713], [9.352, 6.068, 15.872], [3.437, 8.011, 22.412], [0.391, 2.666, 18.158], [8.68, 6.607, 22.899], [0.361, 0.744, 16.763], [4.595, 2.057, 16.55], [6.866, 3.276, 16.064], [2.968, 5.634, 14.827], [5.908, 5.636, 16.873], [10.309, 9.223, 11.679], [7.122, 4.006, 18.623], [4.569, 9.624, 17.275], [6.316, 1.355, 18.599], [9.166, 4.151, 17.36], [3.347, 1.526, 13.019], [4.028, 4.223, 16.188], [3.505, 1.545, 18.571], [8.538, 7.577, 14.256], [0.902, 9.175, 20.222], [6.862, 7.625, 15.698], [2.532, 0.986, 15.481], [10.165, 7.527, 10.349], [7.309, 4.946, 12.796], [4.818, 5.528, 13.418]]}, "notes_on_the_results": {"known_limit": "Where our DFT code holds a lanthanide's 4f shell in the core, it uses pslibrary's PAW files with an added f projector. That projector was set by agreement with VASP, so a repeat in VASP isn't wholly independent. "}, "run_times": ["melt and quench of 2 cells with the learned potential PET-MAD, 64 runs (164 atoms): 2,612 to 6,873 s each on 4 vCPUs (AMD EPYC, Intel Xeon).", "r²SCAN relaxation in our DFT code, 126 runs (164 atoms): 172 to 1,145 s each on 16 vCPUs (AMD EPYC, Intel Xeon).", "HSE06 single point in our DFT code, 4 runs (164 atoms): 485 to 807 s each on 16 vCPUs (AMD EPYC, Intel Xeon)."]}